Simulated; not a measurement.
{"material": "amorphous SiO₂/largely crystalline HfO₂ with an oxide layer of 50% Ta and 50% Y, at 3.6×10¹⁴ cations/cm²", "family": "thinner and thicker dipole layers between amorphous silica and largely crystalline hafnia", "design": {"dopant": "Y", "codopant": "Ta", "share": 50, "cations": 4}, "added_cations_1e14_per_cm2": {"Ta": 1.81, "Y": 1.81}, "method": "Learned potentials made this structure. NEP89 quenched the two films, and PET-MAD relaxed them, and then, with every mass set to 25 u, melted the middle of the stack at 5000 K, held it at 3200 K for 4.5 ps, cooled it to 1400 K in 9 ps and then to 100 K, and relaxed it. r²SCAN at 500 eV (PAW, Γ point, dipole correction) then relaxed it for up to 12 steps, towards 0.12 eV/Å. Atoms tagged 0 stayed where the potentials put them, and those tagged 2 moved as one body. The undoped stacks' and crystalline oxides' values were calculated beforehand in the DFT code, with the same PAW files. A threshold shift is the vacuum step of a blank, which is the same stack with a layer of HfO₂, less this stack's. The blank's layer has as many cations as this one. What HSE06 adds to the blank is taken from a blank with eight. No cell was tested for whether bonds still join the silica to the hafnia.", "check_against_measurements": "At this dose the method failed its check. With La, Al and Y, mean shifts from the blank were 0.165 V off, where predicting no shift gives 0.166, though the three came out in the measured order. From the stack with no layer, which wasn't the check's zero, they were 0.05 V off. The measured values were interpolated or scaled from other doses, and the other elements and quantities are unchecked at this one. Measured with Ta alone, in other stacks: about +0.1 V from a cap of unknown dose (Sato et al., VLSI Symposium 2008). Measured with Y alone, in other stacks: −0.14 V for 0.1 nm of its oxide, and −0.22 V for 0.7 nm (Zheng et al., IEEE Transactions on Electron Devices, 2022).", "limits": "There is no silicon channel, gate metal or fixed charge, and the layer was put at the interface by hand. The potentials have no explicit long-range electrostatics. PET-MAD's energies favour large dipoles more than r²SCAN's do, so it probably exaggerates differences between layers. The slab's free faces can set its gap. The melt's height is fixed by an assumed volume for each oxide, which the added thickness mostly repeats.", "note": "This is one small glass. Its step scatters from glass to glass by 0.6 to 1.2 V, depending on the layer, so only the mean of many is a prediction. A state's shares are as the DFT code divides it among the atoms, and another division would give other shares.", "zero_of_the_shifts": "The blank only adds HfO₂ to HfO₂, which should shift nothing, yet its vacuum step lies 0.21 ± 0.05 V from that of the stack with no layer, for an unknown cause. So the zero of these shifts is unsure by about that much, and those from the blank were mostly more negative than the measured ones. This layer's mean shift is negative from the blank and positive from the stack with no layer, so the calculation doesn't show which way it moves a threshold.", "threshold_shift_of_all_cells_V": {"mean": -0.13, "standard_error": 0.082, "cells": 127, "mean_from_the_stack_with_no_layer": 0.084}, "r2SCAN": {"vacuum_step_hafnia_less_silica_eV": -1.504, "slab_gap_eV": 3.59, "highest_filled_state_shares": {"Si": 0.03, "O": 0.95, "Hf": 0.01, "Y": 0.0, "Ta": 0.0}, "lowest_empty_state_shares": {"Si": 0.0, "O": 0.37, "Hf": 0.19, "Y": 0.02, "Ta": 0.42}, "threshold_shift_V": 0.322, "largest_force_left_eV_per_angstrom": 0.104, "dopants": {"Ta": {"effective_coordination_number": 4.47, "oxygen_bond_angstrom": 1.921, "share_of_its_oxygens_on_Si": 0.0, "share_of_its_oxygens_on_Hf": 0.8}, "Y": {"effective_coordination_number": 5.62, "oxygen_bond_angstrom": 2.275, "share_of_its_oxygens_on_Si": 0.64, "share_of_its_oxygens_on_Hf": 0.45}}, "Si_O_Si_bridges": 42, "oxygens_on_one_Si": 12, "O_O_bonds": 0}, "structure_from_the_learned_potentials": {"cell_angstrom": [10.5, 10.5, 28.0], "elements": "Si Si O O O Si O Si Si O O Si O O Si O O O O O O Si O O Si Si Si Si O O O Si O O O O Si O Si O O O O O Si O O O Si O O Si O Si O O Si O O O Si O Si O O O O O Si O Si O O O O Hf O Hf O Hf O O Hf O Hf Hf O O Hf O O O Hf O Hf O Hf O O O Hf O Hf O Hf Hf O Hf O O O O O O O O O O O O Hf O O O O Hf Hf O O Hf O O O Hf Hf Hf O Hf O O Hf O O O Y O O O Ta O O O O Y O Ta", "tags": "011011000100011110110110101111011001110111111100100100111010000011000100212111112222122221121212211111221112212111212121221212121222212221112211111111111111", "positions_angstrom": [[5.265, 9.789, 6.218], [7.344, 5.924, 9.265], [2.477, 8.172, 14.284], [4.364, 3.748, 6.623], [8.433, 5.298, 10.318], [2.53, 4.238, 13.687], [2.082, 4.79, 7.274], [4.171, 7.804, 8.232], [0.012, 1.104, 6.945], [5.076, 9.489, 10.987], [4.382, 6.175, 7.951], [0.307, 8.926, 5.954], [2.952, 1.602, 7.428], [9.645, 2.447, 13.521], [10.016, 8.124, 11.479], [7.675, 4.321, 14.266], [5.132, 5.017, 14.434], [5.263, 8.869, 7.596], [1.137, 1.529, 11.988], [10.384, 9.701, 11.771], [6.665, 4.502, 8.744], [1.548, 6.986, 13.551], [1.801, 2.923, 9.172], [0.81, 10.486, 6.057], [1.124, 10.484, 12.482], [8.231, 9.89, 6.191], [8.256, 7.653, 14.066], [5.113, 7.83, 10.828], [0.48, 6.379, 14.535], [2.576, 9.874, 12.064], [0.596, 0.721, 8.443], [6.197, 3.812, 14.44], [1.0, 4.045, 13.097], [3.448, 6.298, 5.582], [4.139, 8.991, 5.292], [4.752, 7.166, 12.206], [3.744, 10.449, 11.074], [8.058, 2.744, 9.6], [2.056, 1.378, 8.761], [0.895, 7.357, 12.065], [9.512, 8.065, 9.881], [0.847, 10.488, 14.11], [6.368, 7.062, 9.986], [4.35, 1.274, 11.722], [9.226, 3.945, 9.862], [3.463, 3.564, 12.556], [1.498, 8.148, 5.163], [10.365, 4.466, 8.75], [0.207, 2.788, 12.39], [6.758, 9.815, 5.532], [2.825, 8.132, 7.373], [6.434, 3.123, 9.492], [8.307, 6.558, 8.043], [2.994, 7.885, 5.766], [3.857, 7.802, 9.783], [2.942, 0.41, 9.721], [4.775, 2.755, 12.091], [8.932, 0.849, 6.582], [8.862, 7.597, 12.532], [9.318, 9.075, 5.265], [3.603, 5.219, 6.843], [0.397, 2.699, 6.835], [4.455, 2.186, 7.23], [5.073, 0.924, 6.393], [5.692, 3.376, 10.912], [10.081, 3.38, 11.064], [5.297, 2.321, 8.629], [10.45, 8.149, 7.372], [1.056, 3.74, 7.944], [2.79, 5.861, 13.528], [9.045, 8.014, 8.202], [8.076, 9.159, 7.624], [2.088, 5.676, 22.778], [2.077, 6.877, 18.431], [9.083, 5.676, 22.774], [9.224, 8.388, 16.649], [6.695, 7.389, 13.997], [3.828, 5.954, 18.619], [9.128, 9.657, 19.23], [7.437, 0.058, 18.482], [9.076, 2.867, 22.834], [2.082, 0.426, 22.784], [0.334, 1.718, 22.412], [0.338, 0.464, 20.828], [0.289, 0.167, 18.427], [9.09, 9.555, 21.314], [9.088, 0.427, 22.785], [0.334, 3.19, 21.025], [3.835, 6.966, 22.41], [9.08, 4.614, 19.232], [9.344, 6.896, 18.154], [5.585, 8.116, 22.837], [7.38, 6.155, 18.714], [5.581, 0.425, 22.77], [4.788, 6.973, 14.219], [7.343, 0.459, 20.827], [2.086, 4.303, 21.306], [1.735, 1.356, 17.462], [0.631, 9.31, 16.774], [7.369, 4.674, 17.36], [2.25, 3.318, 17.194], [0.319, 4.338, 17.207], [9.081, 4.301, 21.308], [7.321, 5.712, 20.828], [0.481, 5.762, 18.708], [3.642, 0.343, 18.683], [4.456, 7.003, 16.313], [5.578, 4.306, 21.31], [2.088, 2.868, 22.834], [7.236, 2.15, 18.295], [2.085, 8.118, 22.836], [8.905, 0.063, 16.973], [1.979, 9.891, 19.264], [5.49, 9.874, 19.102], [7.34, 8.436, 21.025], [3.94, 4.534, 17.22], [5.581, 5.674, 22.788], [7.354, 8.45, 17.525], [3.823, 0.457, 20.822], [3.547, 0.755, 14.898], [5.586, 9.547, 21.307], [5.578, 2.866, 22.834], [9.852, 1.937, 18.758], [3.836, 8.432, 21.017], [8.799, 9.064, 14.732], [3.83, 1.716, 22.404], [5.617, 3.379, 17.634], [3.832, 3.18, 21.009], [5.621, 4.624, 19.239], [7.335, 6.965, 22.412], [0.338, 8.436, 21.015], [0.34, 5.713, 20.823], [7.328, 3.186, 21.015], [2.276, 9.781, 15.455], [0.338, 6.97, 22.406], [2.087, 9.554, 21.308], [3.84, 5.709, 20.826], [5.313, 8.574, 17.072], [3.512, 9.555, 17.164], [2.118, 4.36, 19.11], [7.331, 1.72, 22.406], [9.09, 8.116, 22.837], [6.032, 0.251, 16.841], [5.141, 9.168, 15.039], [9.689, 4.605, 14.82], [8.727, 6.763, 15.398], [2.39, 3.652, 15.201], [5.719, 2.648, 13.381], [8.867, 3.185, 17.847], [7.032, 0.557, 14.114], [4.065, 2.186, 18.108], [5.53, 7.098, 18.674], [9.152, 2.726, 16.089], [9.067, 0.795, 14.788], [5.906, 2.762, 15.734], [5.482, 0.579, 15.066]]}, "structure_after_r2SCAN": {"cell_angstrom": [10.5, 10.5, 28.0], "elements": "Si Si O O O Si O Si Si O O Si O O Si O O O O O O Si O O Si Si Si Si O O O Si O O O O Si O Si O O O O O Si O O O Si O O Si O Si O O Si O O O Si O Si O O O O O Si O Si O O O O Hf O Hf O Hf O O Hf O Hf Hf O O Hf O O O Hf O Hf O Hf O O O Hf O Hf O Hf Hf O Hf O O O O O O O O O O O O Hf O O O O Hf Hf O O Hf O O O Hf Hf Hf O Hf O O Hf O O O Y O O O Ta O O O O Y O Ta", "tags": "011011000100011110110110101111011001110111111100100100111010000011000100212111112222122221121212211111221112212111212121221212121222212221112211111111111111", "positions_angstrom": [[5.265, 9.789, 6.218], [7.377, 5.896, 9.255], [2.659, 8.171, 14.188], [4.364, 3.748, 6.623], [8.445, 5.237, 10.31], [2.672, 4.257, 13.477], [2.082, 4.79, 7.274], [4.171, 7.804, 8.232], [0.012, 1.104, 6.945], [5.198, 9.505, 10.839], [4.382, 6.175, 7.951], [0.307, 8.926, 5.954], [2.952, 1.602, 7.428], [9.952, 2.433, 13.443], [10.155, 8.11, 11.404], [7.864, 4.26, 13.927], [5.331, 4.969, 14.292], [5.263, 8.869, 7.596], [1.32, 1.503, 11.814], [10.507, 9.693, 11.709], [6.665, 4.502, 8.744], [1.735, 6.998, 13.443], [1.809, 2.922, 9.173], [0.81, 10.486, 6.057], [1.28, 10.471, 12.367], [8.231, 9.89, 6.191], [8.419, 7.592, 13.955], [5.199, 7.851, 10.761], [0.694, 6.34, 14.423], [2.717, 9.821, 11.973], [0.596, 0.721, 8.443], [6.403, 3.771, 14.254], [1.182, 4.092, 12.793], [3.448, 6.298, 5.582], [4.139, 8.991, 5.292], [4.874, 7.233, 12.161], [3.842, 10.422, 10.954], [8.108, 2.7, 9.432], [2.056, 1.378, 8.761], [1.058, 7.375, 11.971], [9.573, 8.06, 9.844], [1.039, 10.506, 13.99], [6.426, 7.06, 9.946], [4.435, 1.254, 11.587], [9.23, 3.896, 9.806], [3.634, 3.599, 12.371], [1.498, 8.148, 5.163], [10.365, 4.466, 8.75], [0.397, 2.768, 12.219], [6.758, 9.815, 5.532], [2.825, 8.132, 7.373], [6.499, 3.087, 9.421], [8.307, 6.558, 8.043], [2.994, 7.885, 5.766], [3.883, 7.792, 9.788], [2.975, 0.371, 9.647], [4.9, 2.701, 11.989], [8.932, 0.849, 6.582], [9.019, 7.521, 12.429], [9.318, 9.075, 5.265], [3.603, 5.219, 6.843], [0.397, 2.699, 6.835], [4.455, 2.186, 7.23], [5.073, 0.924, 6.393], [5.892, 3.322, 10.895], [10.057, 3.231, 10.971], [5.297, 2.321, 8.629], [10.45, 8.149, 7.372], [1.056, 3.74, 7.944], [2.975, 5.871, 13.383], [9.045, 8.014, 8.202], [8.076, 9.159, 7.624], [2.36, 5.682, 22.527], [2.333, 6.845, 18.176], [9.355, 5.682, 22.524], [9.49, 8.377, 16.471], [6.862, 7.31, 13.917], [4.123, 5.978, 18.25], [9.404, 9.652, 18.987], [7.711, 0.072, 18.244], [9.349, 2.872, 22.583], [2.354, 0.431, 22.533], [0.606, 1.723, 22.161], [0.61, 0.47, 20.578], [0.549, 0.174, 18.21], [9.362, 9.561, 21.064], [9.36, 0.433, 22.535], [0.606, 3.196, 20.775], [4.108, 6.971, 22.16], [9.333, 4.62, 19.0], [9.604, 6.892, 17.954], [5.857, 8.121, 22.587], [7.65, 6.136, 18.483], [5.853, 0.431, 22.52], [4.954, 6.933, 14.131], [7.615, 0.464, 20.577], [2.358, 4.309, 21.056], [1.989, 1.301, 17.143], [0.877, 9.27, 16.598], [7.624, 4.655, 17.13], [2.482, 3.288, 16.966], [0.523, 4.299, 16.979], [9.353, 4.307, 21.058], [7.593, 5.718, 20.577], [0.746, 5.741, 18.462], [3.912, 0.335, 18.458], [4.638, 6.97, 16.249], [5.85, 4.311, 21.06], [2.36, 2.874, 22.584], [7.489, 2.146, 18.106], [2.358, 8.124, 22.586], [9.185, 0.076, 16.758], [2.248, 9.908, 19.026], [5.757, 9.873, 18.856], [7.612, 8.442, 20.775], [4.192, 4.472, 16.936], [5.853, 5.679, 22.538], [7.624, 8.508, 17.312], [4.095, 0.462, 20.572], [3.792, 0.748, 14.694], [5.858, 9.553, 21.056], [5.85, 2.872, 22.584], [10.122, 1.94, 18.528], [4.108, 8.438, 20.767], [8.986, 9.013, 14.574], [4.102, 1.722, 22.153], [5.865, 3.338, 17.438], [4.104, 3.186, 20.759], [5.873, 4.637, 18.979], [7.607, 6.971, 22.162], [0.61, 8.442, 20.765], [0.612, 5.719, 20.572], [7.6, 3.192, 20.765], [2.498, 9.816, 15.32], [0.61, 6.975, 22.155], [2.359, 9.56, 21.058], [4.112, 5.715, 20.576], [5.6, 8.603, 16.878], [3.784, 9.545, 16.962], [2.355, 4.324, 18.842], [7.603, 1.725, 22.156], [9.362, 8.121, 22.587], [6.292, 0.269, 16.606], [5.362, 9.143, 14.864], [9.857, 4.573, 14.619], [8.918, 6.706, 15.266], [2.516, 3.635, 14.965], [5.788, 2.534, 13.319], [9.119, 3.188, 17.625], [7.256, 0.493, 13.848], [4.287, 2.176, 17.888], [5.833, 7.11, 18.459], [9.294, 2.721, 15.868], [9.265, 0.759, 14.6], [6.24, 2.735, 15.566], [5.724, 0.59, 14.824]]}, "run_times": ["melt and quench of 2 cells with the learned potential PET-MAD, 64 runs (156 atoms): 2,221 to 5,518 s each on 4 vCPUs (AMD EPYC, Intel Xeon).", "r²SCAN relaxation, 127 runs (156 atoms): 96 to 543 s each on 16 vCPUs (AMD EPYC, Intel Xeon).", "HSE06 single point, 4 runs (156 atoms): 345 to 803 s each on 16 vCPUs (AMD EPYC, Intel Xeon)."]}